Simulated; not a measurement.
{"formula": "Sr3Ga3SbSi2O14", "space_group": "P321", "property": "orbital make-up of the electronic states", "method": {"name": "r²SCAN, with Löwdin's projections of the states", "program": "our DFT code", "known_error": "In our tests on 61 crystals, our DFT code and VASP agreed within 0.05 eV on a centre and 1 point on a share nine times in ten, but another choice of orbitals often changes a share by 10 to 60% of itself, and typically moves a centre by 0.1 eV, or by 0.3 for an early metal's d and 0.7 for a metal's p."}, "notes": ["Our DFT code projects the states on free atoms' orbitals, made orthogonal by Löwdin's method, and our own script averages over energy, so counts and shares are approximate.", "A shell's centre is the mean energy of the middle 80% of its filled states, over all its element's atoms, and its marks are the means around their 10% and 90% points. Its count includes its share of the bonds, so a formally empty shell has one too.", "What a shell has below the lowest energy that is counted, as in the 2s bands of N, O and F, is left out, so its count can be short.", "Energies are from the valence-band top, and states are counted down to −12 eV, or −17 for Ga 4s and Sb 5s. A shell may have gaps between its marks, so its centre is a mean and needn't be a level. Weight in a distant band can pull a mark far out, and the centre too.", "The shares of the highest filled and the lowest empty state are means over any states that are degenerate with them. Those within 0.3 eV can differ, since a flatter band nearby can outweigh that state.", "The empty d shell of Sr is projected on for the shares, and not for the counts.", "The d shell of Sr is wide enough to take in part of the neighbours' states, so its weight in the filled states can be too high.", "These states are calculated without spin–orbit coupling, which would split Sb 5p.", "The remaining notes are on the crystal's structure and ground state.", "The gap in r²SCAN is typically 20 to 30% too narrow, by our tests."], "caution": "Some of these results are doubtful; see the notes after them.", "structure": {"cell": {"a": 8.285, "c": 5.09}, "sites": [["Sr", "3e", 0.4324, 0, 0], ["Ga", "3f", 0.7493, 0, 0.5], ["Sb", "1a", 0, 0, 0], ["Si", "2d", "1/3", "2/3", 0.4674], ["O", "2d", "1/3", "2/3", 0.7812], ["O", "6g", 0.0939, 0.2223, 0.771], ["O", "6g", 0.1681, 0.6953, 0.3347]], "relaxed_in": "r²SCAN", "starting_structure": "a calculated one from the Materials Cloud three-dimensional crystals database, as copied in the data set Massive Atomic Diversity"}, "values": {"filled_shells": {"Ga 4s": {"electrons_per_atom": 0.5, "centre_eV": -5.52, "lower_mark_eV": -7.2, "upper_mark_eV": -3.2}, "Ga 4p": {"electrons_per_atom": 0.8, "centre_eV": -3.23, "lower_mark_eV": -5.2, "upper_mark_eV": -1.6}, "Sb 5s": {"electrons_per_atom": 0.7, "centre_eV": -7.31, "lower_mark_eV": -8.7, "upper_mark_eV": -5.5}, "Sb 5p": {"electrons_per_atom": 1.0, "centre_eV": -3.88, "lower_mark_eV": -5.1, "upper_mark_eV": -2.2}, "Si 3p": {"electrons_per_atom": 0.9, "centre_eV": -3.42, "lower_mark_eV": -5.0, "upper_mark_eV": -1.6}, "O 2p": {"electrons_per_atom": 5.1, "centre_eV": -1.87, "lower_mark_eV": -4.8, "upper_mark_eV": -0.3}}, "shares_within_0.3_eV_of_the_valence_band_top_percent": {"O 2p": 96, "Sr 4d": 1, "the rest": 2}, "shares_within_0.3_eV_of_the_conduction_band_bottom_percent": {"O 2p": 16, "Ga 4s": 14, "Sb 5s": 12, "Sr 4d": 2, "Ga 4p": 1, "the rest": 55}, "shares_of_the_highest_filled_state_percent": {"O 2p": 97, "the rest": 2}, "shares_of_the_lowest_empty_state_percent": {"Ga 4s": 13, "O 2p": 13, "Sb 5s": 11, "Sr 4d": 2, "the rest": 60}}, "ground_state": {"method": "r²SCAN", "program": "our DFT code", "energy_above_hull_meV_per_atom": 0, "magnetic_order": "none"}, "notes_on_the_results": {"notes": ["The rest of the states lies in shells that aren't named, such as most elements' outer s, or in no orbital, as between the atoms. At the conduction-band bottom it is so large that the named shells are a poor description. Most metals' empty p shells aren't projected on, so their neighbours' counts and shares take in part of that weight."]}, "run_times": {"this_property": ["Our DFT code, r²SCAN single point with density of states, 2 runs (23 atoms, 80 k-points, 704-point k-mesh for the density of states): 48 to 50 s each on 16 vCPUs (AMD EPYC).", "Of these, the runs added for the analysis of the shells used 13 vCPU-minutes.", "Of these, the runs added for the analysis of the band edges used 13 vCPU-minutes."]}}